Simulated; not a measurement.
{"formula": "DyAgTe2", "space_group": "P-42_1m", "property": "Raman spectrum", "method": {"name": "harmonic modes at Γ, from force constants by displacements in r²SCAN+rVV10, and Born charges and Raman tensors by perturbation theory in r²SCAN, with Placzek's formula for a powder's areas at 532 nm and 300 K, off resonance", "program": "Our DFT code, with our own scripts for the modes, their symmetries and their areas", "known_error": "In our tests on 40 insulators, half of 110 measured Raman lines were met within 1.4%, and nine in ten within 7%; the line of largest area was the one that is measured strongest in 8 of 10 crystals (whose spectra we took from memory), and no efficiency was set against a measured one."}, "notes": ["Strongest means of largest area. Widths aren't calculated, and a narrow line may stand taller.", "Only a few kinds of bond are examined in naming a mode's motion, so it may also stretch others.", "Our tests of these vibrations against measurement had no crystal with a partly filled 4f shell in the core.", "Stability away from Γ wasn't calculated.", "The values leave out spin–orbit coupling.", "The remaining notes are on the crystal's structure and ground state.", "Dy is calculated as trivalent, with its 4f electrons held in the core, so their moment and levels are left out. Its PAW file is pslibrary's, regenerated with an added f projector that was set by agreement with VASP.", "r²SCAN+rVV10 puts Cu's and Ag's filled d levels too high, so such a compound's gap is typically 0.6 to 1.1 eV too narrow, and can close.", "The ground state's values with spin–orbit coupling are our DFT code's without it, plus the changes that VASP finds in r²SCAN, since our DFT code can't add it with our PAW files that hold 4f electrons in the core."], "caution": "Some of these results are doubtful; see the notes after them.", "structure": {"cell": {"a": 7.088, "c": 4.623}, "sites": [["Ag", "2a", 0, 0, 0], ["Dy", "2c", 0, 0.5, 0.1953], ["Te", "4e", 0.203, 0.703, 0.7096]], "relaxed_in": "r²SCAN+rVV10", "starting_structure": "a calculated one from the Materials Project"}, "values": {"lines_allowed_by_symmetry": 14, "strongest_line_cm-1": 130, "strongest_line_percent_of_area": 49, "strongest_line_efficiency_1e-9_per_cm_per_sr": 3000, "total_efficiency_1e-9_per_cm_per_sr": 6000, "lines": [{"frequency_cm-1": 40, "symmetry": "E", "area_percent_of_strongest": null, "kinetic_energy_and_motion": "Ag 42%, Dy 29%, Te 28%"}, {"frequency_cm-1": 40, "symmetry": "B1", "area_percent_of_strongest": null, "kinetic_energy_and_motion": "Ag 66%, Te 34%"}, {"frequency_cm-1": 55, "symmetry": "A1", "area_percent_of_strongest": 4, "kinetic_energy_and_motion": "Dy 65%, Te 35%"}, {"frequency_cm-1": 68, "symmetry": "E", "area_percent_of_strongest": "<1", "kinetic_energy_and_motion": "Ag 80%, Te 18%"}, {"frequency_cm-1": 75, "symmetry": "B2", "area_percent_of_strongest": 11, "kinetic_energy_and_motion": "Ag 75%, Dy 20%"}, {"frequency_cm-1": 82, "symmetry": "B1", "area_percent_of_strongest": "<1", "kinetic_energy_and_motion": "Te 66%, Ag 34%; stretches Ag–Te"}, {"frequency_cm-1": 103, "symmetry": "E", "area_percent_of_strongest": 64, "kinetic_energy_and_motion": "Dy 53%, Te 42%"}, {"frequency_cm-1": 111, "symmetry": "E", "area_percent_of_strongest": 7, "kinetic_energy_and_motion": "Te 54%, Ag 36%; stretches Ag–Te"}, {"frequency_cm-1": 117, "symmetry": "B2", "area_percent_of_strongest": 2, "kinetic_energy_and_motion": "Te 49%, Dy 48%; stretches Dy–Te"}, {"frequency_cm-1": 128, "symmetry": "E", "area_percent_of_strongest": "<1", "kinetic_energy_and_motion": "Dy 43%, Te 43%; stretches Dy–Te"}, {"frequency_cm-1": 130, "symmetry": "A1", "area_percent_of_strongest": 100, "kinetic_energy_and_motion": "Te 71%, Dy 29%; stretches Dy–Te"}, {"frequency_cm-1": 134, "symmetry": "A1", "area_percent_of_strongest": 6, "kinetic_energy_and_motion": "Te 94%; stretches Dy–Te"}, {"frequency_cm-1": 145, "symmetry": "E", "area_percent_of_strongest": 8, "kinetic_energy_and_motion": "Te 66%, Dy 32%; stretches Dy–Te"}, {"frequency_cm-1": 154, "symmetry": "B2", "area_percent_of_strongest": "<1", "kinetic_energy_and_motion": "Te 98%; stretches Dy–Te"}], "optical_modes_by_where_symmetry_allows_them": {"Raman": "3A1 + 2B1", "Raman and infrared": "3B2 + 6E", "neither Raman nor infrared": "A2"}, "mean_electronic_permittivity": 9.95}, "ground_state": {"method": "r²SCAN+rVV10", "program": "our DFT code", "energy_above_hull_meV_per_atom": 0, "magnetic_order_without_4f_moments": "none"}, "notes_on_the_results": {"notes": ["Its lines under 50 cm⁻¹ aren't counted among the strongest, in the shares or in the efficiencies. They lie close to the laser's own line, and their areas go nearly as the inverse square of an unsure frequency. As calculated, and in percent of the strongest line above 50 cm⁻¹, those areas are 144 at 40 and 2 at 40 cm⁻¹.", "In the vibration at 130 cm⁻¹, with the largest move of an atom taken as 0.1 Å, the first-order changes of length include +0.05 Å for Ag–Te (2.88 Å long) and −0.14 to +0.13 Å for Dy–Te (3.01 to 3.13 Å long, and changing most at 3.13).", "With a least direct gap of only 1.09 eV in r²SCAN+rVV10, the Raman strengths are rough, and in our test a gap of 1.2 eV gave ZnO the wrong strongest line. They grow fast as a gap narrows, so any error in the gap shows in them, and a laser of 2.33 eV that is near the real gap, or above it, gives other strengths, by resonance.", "Polar modes are given at their transverse frequencies, with only the Raman area that is scattered within about 15 cm⁻¹ of those. Their longitudinal and oblique waves scatter at other frequencies, up to 171 cm⁻¹, and are left out of the lines, the total and the shares.", "The remaining notes are on the crystal's structure and ground state.", "Learned potentials relaxed some other structures of this formula and put them higher, and DFT didn't calculate them, so one may still be lower."]}, "run_times": {"this_property": ["Our DFT code, r²SCAN+rVV10 finite-difference Γ-point phonons with their ground state (8 atoms, 90 k-points): 91 s on 16 vCPUs (AMD EPYC).", "Our DFT code, r²SCAN DFPT permittivity and Born charges with their ground state (8 atoms, 90 k-points, 1,400-point k-mesh for the field's response in a reduced basis): 2.6 min on 16 vCPUs (AMD EPYC).", "Our DFT code, r²SCAN DFPT Raman tensors and χ⁽²⁾ with their ground state (8 atoms, 80 k-points, 640-point k-mesh for the field's response in a reduced basis): 17 min on 16 vCPUs (Intel Xeon).", "Together these used 5.7 vCPU-hours."]}}